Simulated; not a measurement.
{"material": "PdSn₄ on GaP(001)", "family": "metallic compounds on III–V and II–VI semiconductors", "design": {"semiconductor": "GaP", "face": "(001)", "contact": "PdSn4"}, "name": "PdSn₄ on GaP(001)", "semiconductor": "GaP", "semiconductor_face": "(001)", "contact": "PdSn4", "contact_structure": "relaxed from COD 1536196", "contact_space_group": "Ccce", "spin": "none, so any magnetic order is left out", "terminating_element": null, "segregated_element": null, "method": "Periodic cells of alternating semiconductor and contact, each with two interfaces and its own orientation of the contact, which takes the strain. The learned potential PET-MAD chose each cell's endings and arrangement. Our DFT code then relaxed all but the semiconductor's middle in r²SCAN (with that build's own PAW datasets, at 480 eV). That build's own runs of the bulk crystals set its energies and levels against tables of the crystals' lattices, energies of formation and HSE06 band edges. Those tables and the comparison with measurements were made beforehand, with older builds of our DFT code. The potential searched the cell twice, on slabs with 6 and with 12 Å of the contact, and the first structure was kept unless the second was over 0.02 J/m² lower by that potential. A barrier joins r²SCAN's Fermi level to the bulk's HSE06 band edges through the electrostatic potential in that middle, with spin–orbit coupling in the valence edge. It and the interface energy are means of the cell's two interfaces. The interface energy is against the bulk semiconductor and the strained contact, whose strain energy is the learned potential's, at the chemical potentials given, which are in the middle of any range that is left free, and against the pure element for any added atoms. That with no reservoir has each cell at the potentials that favour it least, of those that the two crystals allow. A relaxation has settled once its forces are under 0.12 eV/Å and the next step promises under 0.03 eV, or once they are under 0.35 eV/Å and two steps have gained under 0.03 eV.", "check_against_measurements": {"summary": "This method failed its comparison with measurements on such contacts. Against 47 published barriers of cleanly laid contacts on III–V crystals, nearly all pure metals and two on an antimony-covered face, it was 0.30 eV off (root mean square), and 0.19 eV too low on average. The difference between two contacts on one crystal was 0.22 eV off, which is worse than the 0.17 eV of predicting none, though the difference between two semiconductors under one metal did beat that. These compounds, the ordered alloys and interface energies are unchecked. So these values are this method's, and aren't known to be a real contact's.", "properties": {}}, "notes": ["with one cell, the barrier is that of the arrangement found, and another search could give a different one", "every interface is clean and at 0 K; the search lets the outer 3 to 4 Å of each crystal mix, which for a reactive metal can take up most or all of the contact, as that may be only 11 Å thick", "the search is short and can miss the lowest arrangement, and the barriers have no image lowering or band bending", "the k-mesh is shifted to leave out the zone's centre, so states at a band's very edge aren't sampled; a negative barrier means that the Fermi level lies in the band, and its size is rough", "VASP supplied the band edges' small steps from the k-mesh to the true extrema, and the spin–orbit shift"], "electron_barrier_eV": 1.27, "hole_barrier_eV": 0.97, "hse06_band_gap_eV": 2.23, "interface_energy_J_per_m2": 0.73, "interface_energy_with_no_reservoir_J_per_m2": 0.88, "values_are": "means over the cells", "cells_without_a_result": 0, "barrier_standard_error_eV": 0.14, "barrier_standard_error_is": "from the 0.14 eV by which such a contact's cells usually scatter", "chemical_potentials_against_the_elements_eV": {"Ga": -0.53, "P": -0.53, "Pd": -0.63, "Sn": -0.16}, "cells": [{"contact_face": "(010)", "contact_strains_percent": [-5.3, -6.1], "area_angstrom2": 74.3, "formula": "Ga44P45Pd8Sn38", "electron_barrier_eV": 1.27, "hole_barrier_eV": 0.97, "interface_energy_J_per_m2": 0.73, "k_mesh": [4, 4, 1], "largest_force_eV_per_angstrom": 0.083, "relaxation_settled": true, "thickest_mixed_layer_angstrom": 0.0, "contact_atoms": 46, "contact_atoms_over_3.6_angstrom_from_the_semiconductors": 33, "structure_from_the_learned_potential": {"lattice_angstrom": [[3.854, 7.707, 0.0], [-7.707, 3.854, 0.0], [-2.183, -1.606, 40.777]], "species": ["Sn", "Sn", "Sn", "Sn", "Sn", "Sn", "Pd", "Pd", "Pd", "Pd", "Sn", "Sn", "Sn", "Sn", "Sn", "Sn", "Sn", "Ga", "Ga", "Ga", "Ga", "P", "P", "P", "P", "P", "Ga", "Ga", "Ga", "Ga", "Ga", "P", "P", "P", "P", "P", "Ga", "Ga", "Ga", "Ga", "Ga", "P", "P", "P", "P", "P", "Ga", "Ga", "Ga", "Ga", "Ga", "P", "P", "P", "P", "P", "Ga", "Ga", "Ga", "Ga", "Ga", "P", "P", "P", "P", "P", "Ga", "Ga", "Ga", "Ga", "Ga", "P", "P", "P", "P", "P", "Ga", "Ga", "Ga", "Ga", "Ga", "P", "P", "P", "P", "P", "Ga", "Ga", "Ga", "Ga", "Ga", "P", "P", "P", "P", "P", "Ga", "Ga", "Ga", "Ga", "Ga", "P", "P", "P", "P", "P", "Sn", "Sn", "Sn", "Sn", "Sn", "Sn", "Sn", "Sn", "Sn", "Sn", "Sn", "Sn", "Sn", "Sn", "Sn", "Pd", "Pd", "Pd", "Pd", "Sn", "Sn", "Sn", "Sn", "Sn", "Sn", "Sn", "Sn", "Sn", "Sn"], "cartesian_positions_angstrom": [[-3.24, 7.417, -17.227], [0.47, 5.529, -17.161], [-6.239, 6.422, -17.128], [-1.327, 1.732, -17.102], [-0.43, 8.379, -16.914], [-5.318, 3.652, -17.144], [-5.208, 8.365, -15.651], [-3.324, 2.748, -15.484], [-1.506, 6.218, -15.371], [-4.227, 10.664, -14.042], [-2.831, 8.247, -14.087], [0.815, 5.81, -13.989], [-5.494, 3.899, -13.825], [1.702, 8.803, -13.629], [-2.099, 4.223, -13.513], [-5.505, 6.87, -13.414], [-0.53, 7.796, -11.793], [0.048, 3.821, -11.777], [-3.742, 11.491, -11.729], [-3.992, 3.927, -11.546], [-3.538, 7.658, -11.475], [0.011, 1.888, -10.351], [0.002, 5.722, -10.273], [-3.831, 9.643, -10.239], [-3.884, 2.012, -10.162], [-3.826, 5.774, -10.13], [-1.891, 1.903, -8.896], [1.925, 5.789, -8.892], [-5.817, 5.804, -8.866], [-1.942, 9.677, -8.8], [-1.875, 5.726, -8.815], [1.914, 3.872, -7.506], [1.926, 7.701, -7.513], [-1.917, 7.7, -7.503], [-1.903, 3.806, -7.482], [-5.798, 3.894, -7.472], [0.001, 7.712, -6.132], [-3.851, 3.854, -6.129], [-3.85, 7.705, -6.139], [-0.013, 0.004, -6.121], [0.01, 3.854, -6.117], [-3.854, 1.927, -4.769], [-3.854, 5.781, -4.769], [-3.854, 9.634, -4.769], [-0.0, 1.927, -4.769], [0.0, 5.781, -4.769], [1.927, 5.781, -3.406], [-1.927, 1.927, -3.406], [-1.927, 5.781, -3.406], [-1.927, 9.634, -3.406], [-5.781, 5.781, -3.406], [1.927, 7.708, -2.044], [-1.927, 3.854, -2.044], [-1.927, 7.708, -2.044], [-5.781, 3.854, -2.044], [1.927, 3.854, -2.044], [-3.854, 7.708, -0.681], [0.0, 0.0, -0.681], [0.0, 3.854, -0.681], [-0.0, 7.708, -0.681], [-3.854, 3.854, -0.681], [-3.854, 9.634, 0.681], [-0.0, 1.927, 0.681], [-0.0, 5.781, 0.681], [-0.0, 9.634, 0.681], [-3.854, 5.781, 0.681], [-1.927, 5.781, 2.044], [-1.927, 9.634, 2.044], [-5.781, 5.781, 2.044], [1.927, 5.781, 2.044], [-1.927, 1.927, 2.044], [-1.927, 7.708, 3.406], [-5.781, 3.854, 3.406], [1.927, 3.854, 3.406], [1.927, 7.708, 3.406], [-1.927, 3.854, 3.406], [0.0, 3.854, 4.769], [-0.0, 7.708, 4.769], [-3.854, 3.854, 4.769], [-3.854, 7.708, 4.769], [-3.854, 11.561, 4.769], [-0.012, 5.779, 6.132], [0.004, 9.632, 6.132], [-3.855, 5.78, 6.135], [-3.856, 9.636, 6.133], [0.006, 1.926, 6.134], [1.916, 5.785, 7.481], [-1.918, 1.924, 7.487], [-1.924, 9.636, 7.484], [-5.776, 5.783, 7.498], [-1.934, 5.782, 7.497], [1.927, 7.704, 8.841], [-1.972, 7.713, 8.852], [-5.738, 3.849, 8.855], [1.905, 3.865, 8.865], [-1.911, 3.847, 8.864], [-0.028, 7.73, 10.162], [-3.827, 11.541, 10.166], [-3.901, 7.713, 10.242], [-3.807, 3.858, 10.247], [-0.003, 3.858, 10.253], [-0.033, 5.844, 11.562], [0.032, 1.869, 11.561], [-3.81, 9.654, 11.603], [-0.058, 9.612, 11.598], [-3.856, 5.79, 11.617], [-1.936, 1.454, 13.147], [1.923, 6.166, 13.193], [-1.938, 6.356, 13.254], [-5.774, 5.19, 13.242], [-1.927, 9.603, 13.45], [-1.438, 3.847, 14.669], [1.431, 3.784, 14.831], [-4.579, 2.984, 17.193], [-2.582, 6.971, 17.395], [-0.638, 1.156, 17.246], [0.326, 7.836, 17.155], [-3.611, 9.791, 17.23], [1.284, 5.01, 17.532], [-5.404, 5.892, 17.307], [-1.764, 4.01, 17.494], [-0.709, 5.877, 19.208], [-6.514, 3.965, 19.127], [-4.568, 7.803, 19.215], [-2.606, 1.986, 19.129], [-4.129, 10.008, 20.675], [-2.216, 4.186, 20.738], [-2.378, 7.358, 20.812], [-0.429, 1.594, 20.732], [0.777, 7.544, 20.704], [-4.979, 5.578, 20.652], [-4.855, 2.399, 20.541], [0.967, 4.391, 20.921], [1.278, 5.089, 23.927], [-4.602, 2.943, 23.457]]}, "structure_relaxed_in_r2scan": {"lattice_angstrom": [[3.854, 7.707, 0.0], [-7.707, 3.854, 0.0], [-2.251, -1.56, 40.837]], "species": ["Sn", "Sn", "Sn", "Sn", "Sn", "Sn", "Pd", "Pd", "Pd", "Pd", "Sn", "Sn", "Sn", "Sn", "Sn", "Sn", "Sn", "Ga", "Ga", "Ga", "Ga", "P", "P", "P", "P", "P", "Ga", "Ga", "Ga", "Ga", "Ga", "P", "P", "P", "P", "P", "Ga", "Ga", "Ga", "Ga", "Ga", "P", "P", "P", "P", "P", "Ga", "Ga", "Ga", "Ga", "Ga", "P", "P", "P", "P", "P", "Ga", "Ga", "Ga", "Ga", "Ga", "P", "P", "P", "P", "P", "Ga", "Ga", "Ga", "Ga", "Ga", "P", "P", "P", "P", "P", "Ga", "Ga", "Ga", "Ga", "Ga", "P", "P", "P", "P", "P", "Ga", "Ga", "Ga", "Ga", "Ga", "P", "P", "P", "P", "P", "Ga", "Ga", "Ga", "Ga", "Ga", "P", "P", "P", "P", "P", "Sn", "Sn", "Sn", "Sn", "Sn", "Sn", "Sn", "Sn", "Sn", "Sn", "Sn", "Sn", "Sn", "Sn", "Sn", "Pd", "Pd", "Pd", "Pd", "Sn", "Sn", "Sn", "Sn", "Sn", "Sn", "Sn", "Sn", "Sn", "Sn"], "cartesian_positions_angstrom": [[-3.208, 7.384, -17.259], [0.471, 5.494, -17.159], [-6.196, 6.453, -17.176], [-1.266, 1.702, -17.062], [-0.414, 8.353, -16.991], [-5.315, 3.671, -17.161], [-5.144, 8.385, -15.644], [-3.344, 2.702, -15.485], [-1.501, 6.173, -15.345], [-4.261, 10.683, -14.034], [-2.802, 8.278, -14.143], [0.84, 5.823, -14.017], [-5.528, 3.912, -13.845], [1.646, 8.796, -13.605], [-2.098, 4.192, -13.507], [-5.52, 6.905, -13.403], [-0.544, 7.801, -11.772], [0.02, 3.809, -11.751], [-3.656, 11.506, -11.722], [-4.033, 3.932, -11.543], [-3.567, 7.668, -11.502], [0.008, 1.891, -10.33], [-0.005, 5.721, -10.274], [-3.832, 9.649, -10.246], [-3.897, 2.025, -10.154], [-3.838, 5.788, -10.132], [-1.901, 1.91, -8.898], [1.923, 5.791, -8.902], [-5.819, 5.814, -8.861], [-1.954, 9.68, -8.797], [-1.886, 5.728, -8.828], [1.917, 3.88, -7.502], [1.925, 7.704, -7.517], [-1.922, 7.699, -7.5], [-1.909, 3.813, -7.481], [-5.802, 3.898, -7.466], [-0.0, 7.71, -6.138], [-3.853, 3.854, -6.133], [-3.853, 7.704, -6.142], [-0.018, 0.004, -6.126], [0.008, 3.854, -6.124], [-3.854, 1.927, -4.769], [-3.854, 5.781, -4.769], [-3.854, 9.634, -4.769], [0.0, 1.927, -4.769], [0.0, 5.781, -4.769], [1.927, 5.781, -3.406], [-1.927, 1.927, -3.406], [-1.927, 5.781, -3.406], [-1.927, 9.634, -3.406], [-5.781, 5.781, -3.406], [1.927, 7.708, -2.044], [-1.927, 3.854, -2.044], [-1.927, 7.708, -2.044], [-5.781, 3.854, -2.044], [1.927, 3.854, -2.044], [-3.854, 7.708, -0.681], [0.0, 0.0, -0.681], [0.0, 3.854, -0.681], [0.0, 7.708, -0.681], [-3.854, 3.854, -0.681], [-3.854, 9.634, 0.681], [0.0, 1.927, 0.681], [0.0, 5.781, 0.681], [0.0, 9.634, 0.681], [-3.854, 5.781, 0.681], [-1.927, 5.781, 2.044], [-1.927, 9.634, 2.044], [-5.781, 5.781, 2.044], [1.927, 5.781, 2.044], [-1.927, 1.927, 2.044], [-1.927, 7.708, 3.406], [-5.781, 3.854, 3.406], [1.927, 3.854, 3.406], [1.927, 7.708, 3.406], [-1.927, 3.854, 3.406], [0.0, 3.854, 4.769], [0.0, 7.708, 4.769], [-3.854, 3.854, 4.769], [-3.854, 7.708, 4.769], [-3.854, 11.561, 4.769], [-0.007, 5.781, 6.13], [0.003, 9.632, 6.128], [-3.854, 5.781, 6.129], [-3.856, 9.637, 6.127], [0.008, 1.927, 6.129], [1.92, 5.782, 7.483], [-1.918, 1.927, 7.483], [-1.927, 9.635, 7.483], [-5.776, 5.78, 7.496], [-1.934, 5.783, 7.495], [1.929, 7.709, 8.835], [-1.973, 7.714, 8.846], [-5.738, 3.849, 8.846], [1.908, 3.861, 8.854], [-1.908, 3.849, 8.854], [-0.029, 7.724, 10.157], [-3.825, 11.541, 10.165], [-3.906, 7.71, 10.238], [-3.804, 3.858, 10.233], [0.001, 3.86, 10.242], [-0.033, 5.838, 11.546], [0.045, 1.877, 11.543], [-3.806, 9.654, 11.584], [-0.063, 9.616, 11.568], [-3.855, 5.782, 11.596], [-1.935, 1.473, 13.11], [1.928, 6.167, 13.164], [-1.942, 6.322, 13.24], [-5.765, 5.213, 13.234], [-1.925, 9.616, 13.424], [-1.427, 3.833, 14.674], [1.457, 3.787, 14.825], [-4.612, 2.939, 17.104], [-2.568, 6.967, 17.282], [-0.626, 1.139, 17.226], [0.321, 7.808, 17.387], [-3.632, 9.801, 17.327], [1.264, 4.959, 17.547], [-5.393, 5.833, 17.396], [-1.799, 4.019, 17.511], [-0.707, 5.865, 19.285], [-6.496, 3.946, 19.174], [-4.548, 7.786, 19.241], [-2.595, 2.011, 19.186], [-4.184, 10.04, 20.74], [-2.249, 4.209, 20.821], [-2.354, 7.395, 20.812], [-0.379, 1.652, 20.756], [0.856, 7.523, 20.812], [-4.917, 5.529, 20.696], [-4.873, 2.343, 20.622], [0.957, 4.335, 20.907], [1.237, 5.095, 23.885], [-4.656, 2.963, 23.525]]}}], "notes_on_the_results": {"notes": ["the search could add or remove atoms at the chemical potentials given, as if from a reservoir, and the interface energy includes what that gained; had the two crystals been their only source, with pure elements left over, the same cells would give 0.88 J/m², or less if those elements reacted in turn"]}, "run_times": ["structure search with the learned potential PET-MAD, 2 runs (143 to 155 atoms): 868 to 888 s each on 16 vCPUs (AMD EPYC).", "structure search with the learned potential PET-MAD (135 atoms): 586 s on 16 vCPUs (Intel Xeon).", "r²SCAN relaxation of a contact's cell in our DFT code (135 atoms): 238 s on 16 vCPUs (Intel Xeon).", "r²SCAN single point of a contact's cell in our DFT code (135 atoms): 182 s on 32 vCPUs (Intel Xeon).", "r²SCAN single point of the bulk semiconductor in our DFT code (2 atoms): 7 s on 16 vCPUs (Intel Xeon).", "r²SCAN single points of the bulk references in our DFT code, 6 runs (1 to 10 atoms): 3 to 11 s each on 8 vCPUs (AMD EPYC, Intel Xeon)."]}